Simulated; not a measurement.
{"formula": "Ba2LaBiO6", "space_group": "C2/m", "property": "surface energy and band edges", "of": {"face": "(1 0 0)", "terminations": ["2 O, with LaBi at 0.38 Å beneath it as cut", "O, with 2 Ba at 0.14 Å beneath it as cut"]}, "method": {"name": "r²SCAN on a slab, with HSE06 for the band edges that are marked so", "program": "dft", "known_error": "In our tests on ten faces, ionisation energies were on average 0.4 eV off in HSE06 and 0.8 in r²SCAN, and up to 1.1 and 1.7 too low (MgO), and seven faces' affinities 0.3 and 0.4 eV off on average, and up to 0.9 and 1.2; the surface energy is untested."}, "notes": ["The band edges are the crystal's own, and leave out the face's states in the gap, which either side may hold.", "The cut breaks 10.3 Ba–O (2.81 to 2.85 Å), 2.6 Bi–O (2.11 Å) and 2.6 La–O (2.38 Å) bonds per nm², besides 10.3 Ba–O (3.36 to 3.46 Å) contacts, for the two new faces together.", "The slab's two sides differ, so its energy and stress are their means, and any pair of numbers is in the order of the terminations.", "The slab is bare and stoichiometric. A learned potential (PET-OMat) chose its cut and starting positions, from which r²SCAN relaxed it, with its middle held. A reconstruction may have been missed.", "The remaining notes are on the crystal's structure and ground state.", "The gap in r²SCAN is typically 20 to 30% too narrow, by our tests."], "caution": "Some of these results are doubtful; see the notes after them.", "values": {"mean_surface_energy_J_per_m2": 0.92, "ionisation_energy_eV": [5.32, 4.48], "electron_affinity_eV": [2.7, 1.85], "ionisation_energy_hse06_eV": [5.86, 5.11], "electron_affinity_hse06_eV": [2.36, 1.61], "filled_surface_states_above_valence_top_eV": 0.61, "empty_surface_states_below_conduction_bottom_eV": 0.91, "mean_tensile_surface_stress_averaged_over_directions_N_per_m": 0.8, "outer_atoms_move_out_from_slab_middle_A": [{"O": -0.24}, {"O": -0.09}]}, "structure": {"cell": {"a": 10.715, "b": 6.205, "c": 6.27, "beta": 125.11}, "sites": [["Ba", "4i", 0.2475, 0, 0.739], ["La", "2a", 0, 0, 0], ["Bi", "2d", 0, 0.5, 0.5], ["O", "4i", 0.266, 0, 0.1887], ["O", "8j", 0.043, 0.2613, 0.3099]], "relaxed_in": "r²SCAN", "starting_structure": "a calculated one from the Materials Project", "slab": {"atoms": 50, "thickness_A": 21.9, "surface_cell": {"a": 6.21, "b": 6.27, "gamma": 90.0}}}, "ground_state": {"method": "r²SCAN", "program": "dft", "energy_above_hull_meV_per_atom": 0, "magnetic_order": "none"}, "notes_on_the_results": {"notes": ["The values leave out spin–orbit coupling, which takes the crystal's gap from 2.62 to 2.59 eV, and can move both band edges.", "Another cut of this face, which the learned potential puts about as low or lower, wasn't calculated to the end or failed a check."]}, "run_times": {"this_property": ["The learned potential PET-OMat, first guess at the structure, which DFT may not use (10 atoms): 14 s on 4 vCPUs (AMD EPYC).", "The learned potential PET-OMat, screening and relaxations of candidate slabs, 3 runs (at most 128 atoms): from 74 s (1 face) to 5.5 min (12 faces) on 16 vCPUs (Intel Xeon), summing to 8.2 min.", "r²SCAN single point, 19 runs: from 11 s (20 atoms, 54 k-points) to 8.9 min (100 atoms, 49 k-points, cell with vacuum) on 16 vCPUs (AMD EPYC), summing to 23 min.", "r²SCAN single point, 6 runs: from 7 s (10 atoms, 80 k-points) to 20 s (30 atoms, 4 k-points, cell with vacuum) on 4 vCPUs (AMD EPYC), summing to 79 s.", "r²SCAN relaxation in a fixed cell, 6 runs (cell with vacuum): from 24 s (30 atoms, 9 k-points, 6 steps) to 66 s (80 atoms, 6 k-points, 9 steps) on 16 vCPUs (AMD EPYC), summing to 4.2 min.", "r²SCAN single point with band energies, 3 runs (cell with vacuum): from 65 s (50 atoms, 16 k-points, bands at 16 k-points) to 77 s (80 atoms, 8 k-points, bands at 17 k-points) on 16 vCPUs (AMD EPYC), summing to 3.5 min.", "r²SCAN single point with band energies, 2 runs (10 atoms, bands at 1 k-point): 7 s (60 k-points) and 7 s (48 k-points) on 4 vCPUs (AMD EPYC).", "HSE06 single point with band energies (10 atoms, 60 k-points, bands at 6 k-points): 21 s on 16 vCPUs (AMD EPYC).", "HSE06 single point, 3 runs (4 k-points, cell with vacuum): from 5.3 min (30 atoms) to 90 min (60 atoms) on 16 vCPUs (AMD EPYC), summing to 1.7 h.", "Together these used 38 vCPU-hours.", "These runs were for 6 cuts of its faces together."]}}